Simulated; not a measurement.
{"material": "amorphous SiO₂/largely crystalline HfO₂ with an oxide layer of 50% Sm and 50% Ti", "family": "dipole layers between amorphous silica and largely crystalline hafnia", "design": {"dopant": "Ti", "codopant": "Sm", "share": 50}, "added_cations_1e14_per_cm2": {"Sm": 3.63, "Ti": 3.63}, "method": "Learned potentials made this structure. NEP89 quenched the two films, and PET-MAD relaxed them, and then, with every mass set to 25 u, melted the middle of the stack at 5000 K, held it at 3200 K for 4.5 ps, cooled it to 1400 K in 9 ps and then to 100 K, and relaxed it. r²SCAN in our DFT code at 500 eV (PAW, Γ point, dipole correction) then relaxed it for up to 12 steps, towards 0.12 eV/Å. Atoms tagged 0 stayed where the potentials put them, and those tagged 2 moved as one body. The undoped stacks' and crystalline oxides' values were calculated beforehand in our DFT code, with the same PAW files. A threshold shift is the vacuum step of a blank, which is the same stack with a layer of HfO₂, less this stack's. The learned potential is poor for open 4f shells, so it melted Y in place of Sm, and only the DFT relaxation tells the two apart. There Sm is trivalent, with its 4f electrons held in the core, so their levels are left out of the gap.", "check_against_measurements": "This method missed its check: for six elements, differences between mean shifts were 0.32 V off, where 0.25 was allowed and predicting no change gives 0.44. That supports a large change's direction, and not its size. The other quantities are unchecked. No measured shift was compared for Sm. Measured with Ti alone, in other stacks: about +0.25 V for 1 nm of its oxide (Maeng et al., Applied Physics Letters 96, 082905, 2010).", "limits": "There is no silicon channel, gate metal or fixed charge, and the layer was put at the interface by hand. The potentials have no explicit long-range electrostatics. PET-MAD's energies favour large dipoles more than r²SCAN's do, so it probably exaggerates differences between layers. The slab's free faces can set its gap. The melt's height is fixed by an assumed volume for each oxide, which the added thickness mostly repeats.", "note": "This is one small glass. Its step scatters from glass to glass by 0.6 to 1.2 V, depending on the layer, so only the mean of many is a prediction. A state's shares are as our DFT code divides it among the atoms, and another division would give other shares.", "caution": "Some of these results are doubtful; see the notes after them.", "zero_of_the_shifts": "The blank only adds HfO₂ to HfO₂, which should shift nothing, yet its vacuum step lies 0.26 ± 0.05 V from that of the stack with no layer, for an unknown cause. So the zero of these shifts is unsure by about that much, and those from the blank were mostly more negative than the measured ones. This layer's mean shift is negative from the blank and positive from the stack with no layer, so the calculation doesn't show which way it moves a threshold.", "threshold_shift_of_all_cells_V": {"mean": -0.202, "standard_error": 0.065, "cells": 126, "mean_from_the_stack_with_no_layer": 0.062}, "r2SCAN": {"vacuum_step_hafnia_less_silica_eV": -1.205, "slab_gap_eV": 3.788, "highest_filled_state_shares": {"O": 0.95, "Si": 0.0, "Hf": 0.04, "Sm": 0.0, "Ti": 0.0}, "lowest_empty_state_shares": {"O": 0.21, "Si": 0.0, "Hf": 0.04, "Sm": 0.01, "Ti": 0.74}, "threshold_shift_V": 0.289, "largest_force_left_eV_per_angstrom": 0.156, "dopants": {"Sm": {"effective_coordination_number": 5.2, "oxygen_bond_angstrom": 2.331, "share_of_its_oxygens_on_Si": 0.53, "share_of_its_oxygens_on_Hf": 0.41}, "Ti": {"effective_coordination_number": 4.25, "oxygen_bond_angstrom": 1.858, "share_of_its_oxygens_on_Si": 0.39, "share_of_its_oxygens_on_Hf": 0.61}}, "Si_O_Si_bridges": 42, "oxygens_on_one_Si": 12, "O_O_bonds": 0}, "structure_from_the_learned_potentials": {"cell_angstrom": [10.5, 10.5, 29.0], "elements": "O O O O O O O O O O Si O O Si O Si O Si Si Si O O Si O Si Si O O O O O O O O O Si Si Si Si O O O O Si Si Si Si O O O O O O Si O Si Si Si O Si Si O O O Si O O O O O O O O O Hf O O Hf O O O O Hf Hf O Hf Hf O O O O O O O Hf Hf Hf O O O Hf O O O O Hf O O O O O Hf Hf O O O O Hf O O O Hf Hf O O Hf Hf O O O Hf O Hf O O Hf Hf O Hf O Hf O O O O O O O O Sm Ti O Sm Ti Sm O O O O O Ti O Sm O Ti O", "tags": "1111110101100110011011001100011111101000000011001010110101000101010000002122121222221111211211111221122111122212122222112121221122222111112122111111111111111111111111", "positions_angstrom": [[4.082, 6.465, 13.352], [3.566, 4.102, 12.46], [9.286, 10.167, 10.802], [1.233, 0.438, 9.995], [10.091, 5.61, 11.011], [10.087, 2.532, 14.263], [4.453, 9.65, 6.777], [9.898, 10.206, 13.382], [8.537, 1.467, 6.329], [8.21, 7.221, 10.235], [3.429, 5.702, 12.08], [7.376, 3.233, 5.016], [0.946, 4.693, 7.018], [3.402, 2.482, 12.537], [5.808, 0.487, 10.76], [6.876, 3.673, 8.939], [5.668, 2.308, 6.541], [6.197, 1.466, 12.025], [1.506, 2.01, 10.311], [7.638, 4.477, 6.057], [7.638, 4.665, 10.011], [7.023, 2.106, 9.312], [7.037, 1.801, 5.801], [3.736, 7.984, 8.836], [10.324, 3.203, 12.789], [10.309, 10.268, 9.568], [4.227, 7.091, 6.43], [0.634, 2.072, 6.609], [2.06, 8.692, 6.911], [7.738, 8.785, 12.31], [2.518, 1.923, 13.778], [4.158, 5.961, 10.625], [6.34, 3.088, 11.897], [0.439, 2.396, 11.503], [1.939, 6.338, 11.913], [10.15, 5.696, 7.041], [7.18, 7.57, 11.432], [1.544, 3.213, 7.347], [5.978, 0.838, 9.188], [6.539, 0.26, 5.424], [0.088, 8.867, 8.743], [5.784, 6.479, 8.406], [7.687, 3.846, 7.555], [4.573, 2.698, 7.667], [6.203, 8.992, 15.481], [4.844, 7.066, 9.64], [0.469, 8.68, 7.161], [9.09, 5.178, 5.916], [5.781, 7.916, 10.67], [5.279, 3.87, 8.581], [5.982, 7.361, 15.527], [10.352, 9.984, 6.385], [2.954, 2.065, 11.04], [8.687, 10.126, 12.341], [9.738, 0.863, 8.516], [0.441, 5.913, 12.378], [5.798, 6.813, 6.799], [8.88, 5.784, 9.974], [4.536, 1.378, 8.623], [9.944, 0.983, 6.915], [3.575, 8.362, 7.247], [10.096, 6.796, 13.406], [6.461, 5.6, 5.97], [3.218, 6.588, 16.391], [6.073, 9.755, 6.64], [4.794, 1.586, 12.944], [9.519, 5.755, 8.535], [6.605, 8.215, 6.488], [3.15, 3.108, 7.006], [6.627, 10.364, 8.056], [1.504, 2.949, 8.935], [10.481, 7.232, 6.644], [4.607, 1.312, 22.167], [7.898, 7.221, 18.496], [1.105, 8.033, 23.556], [1.102, 9.287, 21.973], [7.176, 4.693, 17.943], [6.354, 5.448, 22.456], [3.929, 2.543, 17.268], [1.107, 6.561, 22.169], [6.353, 4.073, 23.926], [8.101, 9.289, 21.974], [9.854, 5.45, 22.456], [4.607, 2.781, 23.558], [6.422, 2.05, 16.42], [1.055, 3.799, 19.727], [9.937, 1.148, 18.782], [0.933, 2.422, 18.177], [8.104, 6.564, 22.166], [9.835, 2.66, 20.18], [1.212, 5.199, 18.306], [1.108, 4.035, 21.976], [2.879, 10.408, 20.271], [6.441, 10.412, 20.188], [2.877, 6.494, 18.44], [1.166, 8.98, 19.845], [2.696, 1.132, 18.246], [2.856, 1.634, 23.984], [2.854, 4.074, 23.935], [2.42, 0.602, 16.247], [8.045, 3.804, 19.69], [9.85, 1.635, 23.984], [2.857, 6.885, 23.984], [8.37, 10.178, 18.406], [4.834, 7.579, 18.397], [5.519, 3.751, 17.065], [9.462, 5.364, 16.495], [6.354, 9.325, 23.932], [8.105, 1.316, 22.158], [4.605, 6.563, 22.165], [6.33, 7.83, 20.322], [9.852, 0.199, 22.457], [4.41, 3.786, 19.98], [6.353, 6.882, 23.983], [9.855, 6.884, 23.982], [4.611, 9.288, 21.971], [4.602, 4.036, 21.975], [2.854, 0.199, 22.456], [2.829, 5.176, 20.317], [9.857, 10.383, 20.404], [1.104, 1.311, 22.173], [4.601, 9.115, 19.834], [4.606, 8.033, 23.556], [9.545, 8.091, 16.62], [2.855, 9.326, 23.925], [8.105, 2.783, 23.552], [6.508, 0.864, 18.282], [5.967, 2.635, 19.292], [8.105, 4.041, 21.97], [6.359, 1.632, 23.981], [8.104, 8.033, 23.557], [9.853, 4.076, 23.928], [6.357, 0.196, 22.456], [7.118, 6.251, 12.428], [8.876, 3.681, 12.263], [10.028, 6.522, 18.138], [8.146, 8.805, 19.952], [8.31, 2.32, 18.21], [1.105, 2.784, 23.561], [1.038, 10.379, 18.436], [2.856, 5.446, 22.461], [9.85, 9.326, 23.929], [9.916, 7.845, 19.927], [6.382, 5.121, 20.352], [4.58, 0.106, 18.331], [7.666, 4.487, 14.505], [0.749, 4.476, 13.086], [5.033, 9.814, 14.825], [2.83, 2.612, 19.826], [8.762, 3.312, 16.045], [6.268, 6.495, 18.943], [1.224, 7.677, 18.187], [8.606, 6.747, 14.907], [4.44, 6.323, 15.149], [4.219, 1.241, 15.286], [7.565, 0.84, 12.637], [9.637, 0.687, 16.374], [7.773, 9.012, 14.934], [6.641, 9.702, 16.91], [9.588, 5.139, 19.792], [8.646, 9.627, 16.524], [4.964, 4.612, 15.4], [0.741, 0.746, 14.75], [2.929, 7.891, 19.998], [7.337, 4.4, 12.709], [4.589, 5.062, 18.413]]}, "structure_after_r2SCAN": {"cell_angstrom": [10.5, 10.5, 29.0], "elements": "O O O O O O O O O O Si O O Si O Si O Si Si Si O O Si O Si Si O O O O O O O O O Si Si Si Si O O O O Si Si Si Si O O O O O O Si O Si Si Si O Si Si O O O Si O O O O O O O O O Hf O O Hf O O O O Hf Hf O Hf Hf O O O O O O O Hf Hf Hf O O O Hf O O O O Hf O O O O O Hf Hf O O O O Hf O O O Hf Hf O O Hf Hf O O O Hf O Hf O O Hf Hf O Hf O Hf O O O O O O O O Sm Ti O Sm Ti Sm O O O O O Ti O Sm O Ti O", "tags": "1111110101100110011011001100011111101000000011001010110101000101010000002122121222221111211211111221122111122212122222112121221122222111112122111111111111111111111111", "positions_angstrom": [[4.03, 6.405, 13.114], [3.446, 4.006, 12.366], [9.255, 10.194, 10.764], [1.23, 0.417, 9.994], [9.931, 5.616, 11.028], [10.058, 2.415, 14.107], [4.453, 9.65, 6.777], [9.743, 10.026, 13.345], [8.537, 1.467, 6.329], [8.109, 7.268, 10.105], [3.355, 5.576, 11.907], [7.376, 3.233, 5.016], [0.946, 4.693, 7.018], [3.396, 2.384, 12.468], [5.807, 0.404, 10.725], [6.876, 3.673, 8.939], [5.668, 2.308, 6.541], [6.172, 1.424, 11.952], [1.574, 1.979, 10.271], [7.638, 4.477, 6.057], [7.583, 4.694, 10.016], [7.028, 2.102, 9.304], [7.037, 1.801, 5.801], [3.736, 7.984, 8.836], [10.283, 3.175, 12.694], [10.304, 10.267, 9.557], [4.227, 7.091, 6.43], [0.634, 2.072, 6.609], [2.06, 8.692, 6.911], [7.587, 8.826, 12.147], [2.511, 1.774, 13.667], [4.082, 5.803, 10.457], [6.244, 3.033, 11.694], [0.592, 2.463, 11.478], [1.865, 6.178, 11.715], [10.15, 5.696, 7.041], [7.106, 7.546, 11.35], [1.544, 3.213, 7.347], [5.978, 0.838, 9.188], [6.539, 0.26, 5.424], [0.088, 8.867, 8.743], [5.784, 6.479, 8.406], [7.687, 3.846, 7.555], [4.573, 2.698, 7.667], [6.014, 8.687, 15.239], [4.784, 6.996, 9.604], [0.469, 8.68, 7.161], [9.09, 5.178, 5.916], [5.648, 7.804, 10.708], [5.279, 3.87, 8.581], [5.871, 7.064, 15.417], [10.352, 9.984, 6.385], [3.046, 1.945, 10.949], [8.594, 10.091, 12.261], [9.738, 0.863, 8.516], [0.379, 5.951, 12.309], [5.798, 6.813, 6.799], [8.807, 5.836, 9.929], [4.536, 1.378, 8.623], [9.944, 0.983, 6.915], [3.575, 8.362, 7.247], [10.189, 7.015, 13.256], [6.461, 5.6, 5.97], [3.006, 6.391, 16.084], [6.073, 9.755, 6.64], [4.812, 1.534, 12.898], [9.519, 5.755, 8.535], [6.605, 8.215, 6.488], [3.15, 3.108, 7.006], [6.627, 10.364, 8.056], [1.504, 2.949, 8.935], [10.481, 7.232, 6.644], [4.391, 1.059, 21.818], [7.7, 6.992, 18.19], [0.889, 7.78, 23.207], [0.886, 9.034, 21.624], [7.043, 4.41, 17.571], [6.138, 5.196, 22.107], [3.823, 2.55, 17.514], [0.891, 6.309, 21.819], [6.137, 3.821, 23.577], [7.885, 9.036, 21.624], [9.638, 5.197, 22.107], [4.39, 2.529, 23.209], [6.131, 1.879, 16.205], [0.81, 3.602, 19.432], [9.74, 0.928, 18.474], [0.73, 2.239, 17.881], [7.888, 6.312, 21.817], [9.615, 2.419, 19.883], [1.028, 5.009, 18.002], [0.892, 3.783, 21.627], [2.675, 10.177, 19.931], [6.243, 10.15, 19.875], [2.69, 6.296, 18.142], [0.958, 8.748, 19.513], [2.511, 0.951, 18.134], [2.64, 1.381, 23.635], [2.638, 3.822, 23.585], [2.384, 0.488, 16.145], [7.808, 3.549, 19.422], [9.634, 1.382, 23.634], [2.64, 6.632, 23.635], [8.142, 9.96, 18.092], [4.628, 7.454, 18.056], [5.343, 3.656, 16.761], [9.341, 5.22, 16.23], [6.138, 9.072, 23.582], [7.889, 1.064, 21.808], [4.389, 6.311, 21.816], [6.112, 7.616, 20.009], [9.636, -0.054, 22.108], [4.15, 3.495, 19.568], [6.137, 6.63, 23.634], [9.638, 6.632, 23.633], [4.395, 9.035, 21.622], [4.386, 3.784, 21.626], [2.638, -0.054, 22.107], [2.648, 4.942, 19.948], [9.633, 10.124, 20.057], [0.888, 1.059, 21.824], [4.402, 8.901, 19.498], [4.39, 7.78, 23.207], [9.355, 7.993, 16.4], [2.639, 9.073, 23.576], [7.888, 2.53, 23.203], [6.332, 0.707, 18.075], [5.914, 2.409, 19.25], [7.889, 3.788, 21.621], [6.143, 1.379, 23.632], [7.888, 7.781, 23.208], [9.637, 3.824, 23.578], [6.141, -0.056, 22.106], [7.206, 6.243, 12.359], [8.833, 3.448, 12.042], [9.86, 6.313, 17.87], [7.953, 8.567, 19.618], [8.075, 2.058, 17.955], [0.888, 2.532, 23.211], [0.849, 10.184, 18.139], [2.639, 5.194, 22.112], [9.634, 9.074, 23.579], [9.726, 7.607, 19.62], [6.228, 4.941, 20.009], [4.399, -0.037, 18.046], [7.548, 4.308, 14.206], [0.491, 4.548, 13.129], [4.8, 9.343, 14.472], [2.518, 2.366, 19.738], [8.625, 3.125, 15.855], [6.051, 6.318, 18.652], [1.046, 7.487, 17.855], [8.494, 6.609, 14.604], [4.283, 6.148, 14.911], [4.27, 0.858, 15.149], [7.53, 0.841, 12.607], [9.439, 0.571, 16.166], [7.56, 8.796, 14.668], [6.389, 9.598, 16.564], [9.416, 4.903, 19.502], [8.444, 9.493, 16.216], [4.741, 4.406, 15.078], [0.706, 0.575, 14.619], [2.728, 7.67, 19.696], [7.33, 4.306, 12.423], [4.493, 4.97, 18.126]]}, "notes_on_the_results": {"known_limit": "Where our DFT code holds a lanthanide's 4f shell in the core, it uses pslibrary's PAW files with an added f projector. That projector was set by agreement with VASP, so a repeat in VASP isn't wholly independent. "}, "run_times": ["melt and quench of 2 cells with the learned potential PET-MAD, 64 runs (166 atoms): 2,433 to 7,972 s each on 4 vCPUs (AMD EPYC, Intel Xeon).", "r²SCAN relaxation in our DFT code, 128 runs (166 atoms): 126 to 1,040 s each on 16 vCPUs (AMD EPYC, Intel Xeon).", "HSE06 single point in our DFT code, 4 runs (166 atoms): 474 to 921 s each on 16 vCPUs (AMD EPYC)."]}